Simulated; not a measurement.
{"formula": "Ti5CuSb3", "space_group": "P6_3/mcm", "property": "Bader charges", "method": {"name": "r²SCAN, with Bader's analysis of the density", "program": "our DFT code", "known_error": "In our tests on over 100 crystals, our DFT code's and VASP's mean charges of an element differed by 0.01 e in the median, and by about 0.3 e at most, in perchlorates, where our DFT code's match a calculation with all the electrons."}, "notes": ["Sites are numbered by element in the order of the structure's list, and are given only where an element's atoms differ by 0.05 e or more.", "A Bader charge is not an oxidation state: in a salt it's usually smaller, and in an alloy it also counts how the atoms share the space.", "Our own script averages the atoms' charges, and gives any maximum of the density on a bond between two like atoms of a non-metal or metalloid to those atoms.", "Electrons between the atoms, as in an electride, count as an atom's unless the density has a maximum there.", "The values leave out spin–orbit coupling."], "values": {"mean_charges_e": {"Ti": 1.11, "Cu": -1.01, "Sb": -1.51}, "charges_of_unlike_sites_e": {"Ti1": 0.95, "Ti2": 1.21}, "mean_basin_volumes_Å3": {"Ti": 11.7, "Cu": 16.8, "Sb": 27.3}}, "structure": {"cell": {"a": 8.145, "c": 5.476}, "sites": [["Ti", "4d", "1/3", "2/3", 0], ["Ti", "6g", 0.2671, 0, 0.25], ["Cu", "2b", 0, 0, 0], ["Sb", "6g", 0.617, 0, 0.25]], "relaxed_in": "r²SCAN", "starting_structure": "a calculated one from the Materials Project"}, "ground_state": {"method": "r²SCAN", "program": "our DFT code", "energy_above_hull_meV_per_atom": 0, "magnetic_order": "none"}, "run_times": {"this_property": ["Our DFT code, r²SCAN single point with Bader charges (18 atoms, 324 k-points): 46 s on 4 vCPUs (AMD EPYC)."]}}